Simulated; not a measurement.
{"formula": "ScAl2", "space_group": "Fd-3m", "property": "relaxed structure and ground state", "method": {"name": "HSEsol", "program": "dft", "in_general": "The crystal is relaxed with density functional theory in a plane-wave PAW code, using HSEsol, a hybrid of PBEsol with a quarter of exact exchange at short range, with spin. DFT starts from a learned potential's guess (PET-MAD or PET-OMat) where that lies near the starting structure, and from the starting structure too where the guess goes far. A few collinear magnetic orders are tried wherever a moment survives, and the relaxation keeps the starting symmetry unless such an order lowers it. All this is at 0 K, for perfectly ordered crystals, without zero-point energy, spin–orbit coupling, a Hubbard U or long-range dispersion forces. Here r²SCAN relaxes each crystal first and searches its magnetic orders. HSEsol then relaxes it again on a coarser k-mesh, and its energy is corrected to the usual mesh by the change that r²SCAN shows between the two. In HSE06, where we tested it, that leaves an error of about 2 meV per atom in an insulator, and up to 20 in a metal. Where both functionals give a crystal no moments and a gap of over 0.15 eV, and r²SCAN shows that the coarser mesh displaces its structure, that is corrected in the same way.", "caveats": ["HSEsol keeps HSE06's screening length, which HSE06's authors chose partly by its agreement with 13 solids' measured band gaps."]}, "notes": ["HSEsol began from r²SCAN's result, and ran on a coarser k-mesh. Its energy is corrected to the usual mesh by the change that r²SCAN shows between the two, which in a metal leaves it uncertain by 5 to 20 meV per atom."], "values": {"volume_Å3_per_atom": 17.72, "density_g_per_cm3": 3.09, "formation_energy_eV_per_atom": -0.529, "band_gap_eV": 0.0, "magnetic_order": "none"}, "structure": {"origin_choice": 2, "cell": {"a": 7.521}, "sites": [["Sc", "8a", 0.125, 0.125, 0.125], ["Al", "16d", 0.5, 0.5, 0.5]], "relaxed_in": "HSEsol", "starting_structure": "a calculated one from the Materials Project", "before_relaxation": {"space_group": "Fd-3m", "origin_choice": 2, "cell": {"a": 7.555}, "sites": [["Sc", "8a", 0.125, 0.125, 0.125], ["Al", "16d", 0.5, 0.5, 0.5]]}}, "notes_on_the_results": {"notes": ["Relaxed ScAl₂: space group Fd-3m, 6 atoms in the primitive cell, 17.72 Å³ per atom, 3.09 g/cm³", "Neighbours: Sc has 12 Al at 3.12 Å and 4 Sc at 3.26 Å. Al has 6 Al at 2.66 Å and 6 Sc at 3.12 Å [icosahedron].", "Formation energy: −0.529 eV per atom, from hcp Sc (space group P6_3/mmc, ferromagnetic in the lowest state that our search found in HSEsol, unlike the real metal) and fcc Al (space group Fm-3m).", "Magnetism: no moments. No lower state with moments came from a search in r²SCAN.", "r²SCAN had relaxed the crystal to 17.98 Å³ per atom.", "Band gap (HSEsol): none, so it is a metal."]}, "run_times": {"this_calculation": ["r²SCAN single point, 13 runs: from 5 s (6 atoms, 7×7×7 k-mesh, light settings) to 12 s (12 atoms, 256 k-points, spin-polarised, light settings) on 4 vCPUs, summing to 91 s.", "r²SCAN single point (12 atoms, 216 k-points, spin-polarised, light settings): 6 s on 16 vCPUs (AMD EPYC).", "r²SCAN relaxation (6 atoms, 7×7×7 k-mesh, 5 steps): 6 s on 4 vCPUs (AMD EPYC).", "HSEsol relaxation (6 atoms, 5×5×5 k-mesh, 4 steps): 27 s on 16 vCPUs (AMD EPYC).", "Together these used 15 vCPU-minutes."]}}